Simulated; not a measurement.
{"formula": "Y2CuSi2", "space_group": "C2/m", "property": "relaxed structure and formation energy", "method": {"name": "r²SCAN", "program": "dft", "known_error": "On alloys and other crystals with few anions or none in our tests, it missed measured formation enthalpies by 0.05 eV per atom and volumes by 1.5% on average. Its competing phases and elements may have used any of our builds. Put on one zero, their energies agreed within 0.13 meV per atom in nine of ten, but about one magnetic run in fifty ended in another state."}, "notes": ["A learned potential took the relaxation's first steps, and DFT finished it. No distortion of lower symmetry was looked for, except any that an order of spins or orbitals brings, so the crystal may be unstable against one.", "The hull is built from a list of measured and predicted phases of these elements, in the same method. Most of those were relaxed by a learned potential and then loosely by DFT, which in a few left the potential's cell as it was.", "In our tests the cohesive energies of 22 transition metals missed by 0.4 eV per atom on average, and a compound carries its elements' errors in proportion.", "The states at the Fermi level are averaged over about 0.1 eV.", "A label such as Y1 counts that element's sites, in the structure's order.", "The formation energy is relative to hcp Y (ferromagnetic in r²SCAN, unlike the real metal; the moments lower that metal by about 40 meV per Y atom), fcc Cu and diamond Si.", "Our list of phases has no other structure of this formula, so none was compared.", "r²SCAN can give a metal moments that are too large, or that the real one lacks, and can choose the wrong order."], "caution": "Some of these results are doubtful; see the notes after them.", "values": {"formation_energy_eV_per_atom": -0.757, "energy_above_hull_meV_per_atom": 44, "cohesive_energy_eV_per_atom": 5.05, "band_gap_eV": 0.0, "states_at_fermi_level_per_eV_per_atom": 0.41, "unenhanced_sommerfeld_coefficient_mJ_per_K2_per_mol_of_atoms": 0.96, "density_g_per_cm3": 5.1, "volume_Å3_per_atom": 19.37, "magnetic_order": "ferromagnetic", "kind_of_order_is_decided_in_this_method": false, "net_moment_μB_per_formula_unit": 0.76, "dimensions_of_bonding": 3, "is_polar": false, "nearest_neighbours_Å": {"Cu–Si": 2.43, "Si–Si": 2.48, "Y–Si": 2.93}, "neighbours": {"Y1": "7 Si at 2.93 to 3.27 Å, 4 Cu (2 at 2.99, 1 at 3.05 and 1 at 3.08 Å) and 4 Y (2 at 3.59 and 2 at 3.65 Å)", "Y2": "6 Si (3 at 2.98, 2 at 3.00 and 1 at 3.05 Å), 2 Cu at 3.21 Å and 6 Y at 3.46 to 3.65 Å", "Cu": "4 Si (2 at 2.43, 1 at 2.49 and 1 at 2.66 Å) and 6 Y at 2.99 to 3.21 Å", "Si1": "3 Cu (2 at 2.43 and 1 at 2.66 Å), 1 Si at 2.53 Å and 6 Y (3 at 2.98, 2 at 3.10 and 1 at 3.27 Å)", "Si2": "1 Si at 2.48 Å, 1 Cu at 2.49 Å (Si–Si–Cu 116°) and 7 Y at 2.93 to 3.05 Å"}, "shortest_distances_of_other_pairs_Å": {"Cu–Cu": 3.42}, "lowest_mixture_of_other_formulas": [{"formula": "YCuSi", "space_group": "P6_3/mmc", "share_of_atoms": 0.6, "formation_energy_eV_per_atom": -0.736, "structure_is_from": "the Materials Project"}, {"formula": "YSi", "space_group": "Cmcm", "share_of_atoms": 0.4, "formation_energy_eV_per_atom": -0.9, "structure_is_from": "the Materials Project"}], "energy_above_that_mixture_meV_per_atom": 44}, "structure": {"cell": {"a": 10.374, "b": 4.198, "c": 10.133, "beta": 118.64}, "sites": [["Y", "4i", 0.0092, 0, 0.3276], ["Y", "4i", 0.1898, 0, 0.1016], ["Cu", "4i", 0.2727, 0, 0.6428], ["Si", "4i", 0.3613, 0, 0.4359], ["Si", "4i", 0.4909, 0, 0.1174]], "relaxed_in": "r²SCAN", "before_relaxation": {"source": "a calculated one from the Alexandria database", "space_group": "C2/m", "cell": {"a": 10.402, "b": 4.213, "c": 10.12, "beta": 118.36}, "sites": [["Y", "4i", 0.0078, 0, 0.3267], ["Y", "4i", 0.1886, 0, 0.1016], ["Cu", "4i", 0.2742, 0, 0.6432], ["Si", "4i", 0.3605, 0, 0.4352], ["Si", "4i", 0.4859, 0, 0.115]]}}, "notes_on_the_results": {"notes": ["The relaxed crystal is itself among the listed phases, one from Alexandria.", "The magnetic order is undecided, since the lowest states are too close to rank with confidence."]}, "run_times": {"relaxation_and_ground_state": ["The learned potential PET-MAD, first guess at the structure, which DFT may not use (10 atoms): 12 s on 4 vCPUs (AMD EPYC).", "r²SCAN single point, 2 runs (10 atoms): 14 s (64 k-points, spin-polarised) and 14 s (196 k-points, light settings) on 4 vCPUs (AMD EPYC).", "r²SCAN single point, 19 runs (spin-polarised): from 8 s (10 atoms, 196 k-points, light settings) to 57 s (40 atoms, 60 k-points, light settings) on 16 vCPUs, summing to 7.8 min.", "r²SCAN relaxation (10 atoms, 240 k-points, spin-polarised, 7 steps): 30 s on 16 vCPUs (AMD EPYC).", "r²SCAN single point with band energies (10 atoms, 512 k-points, bands at 315 k-points, spin-polarised): 40 s on 16 vCPUs (AMD EPYC).", "Together these used 2.4 vCPU-hours."]}}